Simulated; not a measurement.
{"formula": "ZrMnFeP2", "space_group": "I-4m2", "property": "electric field gradients and quadrupole couplings", "method": {"name": "r²SCAN", "program": "dft", "known_error": "In our tests on 74 crystals, 83 quadrupole couplings of various elements lay typically 10% from the measured ones, and within 25% four times in five, though small ones can be far off."}, "notes": ["The gradients are for atoms at rest. Vzz is the tensor's principal value of largest size. A coupling is the size of eQVzz/h, for the isotope's tabulated quadrupole moment Q (Stone, IAEA, INDC(NDS)-0833, 2021).", "The remaining notes are on the crystal's structure and ground state.", "r²SCAN puts the magnetic metals Cr, Fe and Co too low in energy beside many of their compounds, so one that has been made can seem unstable, most of all where that element is among its competing phases."], "caution": "Some of these results are doubtful; see the notes after them.", "structure": {"cell": {"a": 3.776, "c": 9.022}, "sites": [["Zr", "2a", 0, 0, 0], ["Mn", "2c", 0, 0.5, 0.25], ["Fe", "2d", 0, 0.5, 0.75], ["P", "4e", 0, 0, 0.3701]], "relaxed_in": "r²SCAN", "starting_structure": "a calculated one from the Alexandria database"}, "values": {"sites": {"Zr": {"Vzz_1e21_V_per_m2": -6.06, "asymmetry": 0.0, "isotope": "91Zr", "quadrupole_coupling_size_MHz": 25.8, "highest_NQR_line_MHz": 7.74}, "Mn": {"Vzz_1e21_V_per_m2": 1.61, "asymmetry": 0.0, "Vzz_axis": "along c", "isotope": "55Mn", "quadrupole_coupling_size_MHz": 12.8, "highest_NQR_line_MHz": 3.85}, "Fe": {"Vzz_1e21_V_per_m2": 1.03, "asymmetry": 0.0}, "P": {"Vzz_1e21_V_per_m2": 4.73, "asymmetry": 0.32}}}, "ground_state": {"method": "r²SCAN", "program": "dft", "energy_above_hull_meV_per_atom": 173, "magnetic_order": "none"}, "notes_on_the_results": {"notes": ["By Löwdin's projections, Mn's d orbitals hold 6.27 electrons, and dxy + dx²−y² − (dxz + dyz)/2 − dz² is −0.05, with z along the axis of Vzz. These counts move charge from anions to cations, so they compare only between sites with like neighbours, and to about 0.03 electron. A positive imbalance makes Vzz more positive, but uneven p orbitals, which aren't counted, often outweigh it.", "At Zr, Fe and P, a coarser mesh of k-points may change the gradient by up to a quarter, or by 0.04 × 10²¹ V/m² where it is small."]}, "run_times": {"this_property": ["r²SCAN single point with electric field gradients, 2 runs (5 atoms): 24 s (3,087 k-points) and 53 s (6,561 k-points) on 4 vCPUs (AMD EPYC).", "r²SCAN single point (5 atoms, 1,600 k-points): 21 s on 4 vCPUs (AMD EPYC).", "Together these used 6.5 vCPU-minutes."]}}